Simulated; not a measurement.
{"formula": "Ba2RhIr3Sb4", "space_group": "P-4m2", "property": "electric field gradients and quadrupole couplings", "method": {"name": "r²SCAN", "program": "dft", "known_error": "These runs use the DFT code's usual PAW data, as the ground state did."}, "notes": ["The gradients are for atoms at rest. Vzz is the tensor's principal value of largest size. A coupling is the size of eQVzz/h, for the isotope's tabulated quadrupole moment Q (Stone, IAEA, INDC(NDS)-0833, 2021). A site's number counts its element's sites in the structure's order.", "Spin–orbit coupling is left out, which can move the gradients at and beside Ir and Sb. In our tests it moved some heavy elements' by next to nothing, and Bi's in Bi₂Se₃ by over half.", "The gradients are those of the magnetic state, whose order, uneven filling of the orbitals or slight distortion can give a site a gradient or an asymmetry that the structure's symmetry forbids. Where it makes a site's atoms differ, the largest is given. An NQR line leaves out the hyperfine field of that order, which would split it.", "The remaining notes are on the crystal's structure and ground state.", "The magnetic orders were compared without spin–orbit coupling, which is strong on Rh, and can change which is lowest."], "caution": "Some of these results are doubtful; see the notes after them.", "structure": {"cell": {"a": 4.679, "c": 10.577}, "sites": [["Ba", "2g", 0, 0.5, 0.2505], ["Rh", "1a", 0, 0, 0], ["Ir", "1b", 0.5, 0.5, 0], ["Ir", "2g", 0, 0.5, 0.6192], ["Sb", "1c", 0.5, 0.5, 0.5], ["Sb", "1d", 0, 0, 0.5], ["Sb", "2g", 0, 0.5, 0.8738]], "relaxed_in": "r²SCAN", "starting_structure": "a calculated one from the Alexandria database"}, "values": {"sites": {"Ba": {"Vzz_1e21_V_per_m2": 2.22, "asymmetry": 0.65, "isotope": "137Ba", "quadrupole_coupling_size_MHz": 12.7, "highest_NQR_line_MHz": 6.78}, "Rh": {"Vzz_1e21_V_per_m2": -1.99, "asymmetry": 0.0}, "Ir1": {"Vzz_1e21_V_per_m2": -2.17, "asymmetry": 0.0, "Vzz_axis": "along c", "isotope": "191Ir", "quadrupole_coupling_size_MHz": 42.7, "highest_NQR_line_MHz": 21.4}, "Ir2": {"Vzz_1e21_V_per_m2": -5.08, "asymmetry": 0.18, "Vzz_axis": "along c (towards a neighbouring Sb)", "isotope": "191Ir", "quadrupole_coupling_size_MHz": 100, "highest_NQR_line_MHz": 50.4}, "Sb1": {"Vzz_1e21_V_per_m2": -16.2, "asymmetry": 0.0, "isotope": "121Sb", "quadrupole_coupling_size_MHz": 213, "highest_NQR_line_MHz": 64.0}, "Sb2": {"Vzz_1e21_V_per_m2": -16.5, "asymmetry": 0.0, "isotope": "121Sb", "quadrupole_coupling_size_MHz": 217, "highest_NQR_line_MHz": 65.0}, "Sb3": {"Vzz_1e21_V_per_m2": -3.01, "asymmetry": 0.23, "isotope": "121Sb", "quadrupole_coupling_size_MHz": 39.5, "highest_NQR_line_MHz": 11.7}}}, "ground_state": {"method": "r²SCAN", "program": "dft", "energy_above_hull_meV_per_atom": 32, "magnetic_order": "ferromagnetic", "kind_of_order_is_decided_in_this_method": false}, "notes_on_the_results": {"notes": ["At Ir1, a coarser mesh of k-points changes the gradient by 8%.", "By Löwdin's projections in the DFT code, Ir1's d orbitals hold 8.21 electrons, and dxy + dx²−y² − (dxz + dyz)/2 − dz² is −0.23, with z along the axis of Vzz; Ir2's d orbitals hold 8.24 electrons, and dxy + dx²−y² − (dxz + dyz)/2 − dz² is −0.16, with z along the axis of Vzz. These counts move charge from anions to cations, so they compare only between sites with like neighbours, and to about 0.03 electron. A positive imbalance makes Vzz more positive, but uneven p orbitals, which aren't counted, often outweigh it.", "The gradient at Ir1 and Ir2 is less sure than the known error says.", "At Ba, Rh, Sb1, Sb2 and Sb3, a coarser mesh of k-points may change the gradient by up to a quarter, or by 0.04 × 10²¹ V/m² where it is small.", "The remaining notes are on the crystal's structure and ground state.", "The magnetic order is undecided, since the lowest states are too close to rank with confidence. DFT often gives a metal weak moments that the real one lacks, so this one's may not be real."]}, "run_times": {"this_property": ["r²SCAN single point with electric field gradients (10 atoms, 1,690 k-points, spin-polarised): 2.5 min on 16 vCPUs (Intel Xeon).", "r²SCAN single point with electric field gradients on a coarser k-mesh as a check (10 atoms, 784 k-points, spin-polarised): 6.2 min on 4 vCPUs (Intel Xeon).", "r²SCAN single point (10 atoms, 512 k-points, spin-polarised): 48 s on 16 vCPUs (AMD EPYC).", "Together these used 78 vCPU-minutes."]}}